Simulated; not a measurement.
{"formula": "KYMo2O8", "space_group": "Pbcn", "property": "Bader charges", "method": {"name": "r²SCAN, with Bader's analysis of the density", "program": "our DFT code", "known_error": "In our tests on over 100 crystals, our DFT code's and VASP's mean charges of an element differed by 0.01 e in the median, and by about 0.3 e at most, in perchlorates, where our DFT code's match a calculation with all the electrons."}, "notes": ["Sites are numbered by element in the order of the structure's list, and are given only where an element's atoms differ by 0.05 e or more.", "A Bader charge is not an oxidation state: in a salt it's usually smaller, and in an alloy it also counts how the atoms share the space.", "Our own script averages the atoms' charges, and gives any maximum of the density on a bond between two like atoms of a non-metal or metalloid to those atoms.", "The remaining notes are on the crystal's structure and ground state.", "In a wide-gap oxide of Ti, V, Nb, Ta, Mo or W, the gap in r²SCAN is typically 0 to 15% below the measured edge of absorption, by our tests."], "values": {"mean_charges_e": {"K": 0.9, "Y": 2.33, "Mo": 2.75, "O": -1.09}, "charges_of_unlike_sites_e": {"O1": -0.96, "O2": -1.07, "O3": -1.12, "O4": -1.21}, "mean_basin_volumes_Å3": {"K": 20.6, "Y": 12.0, "Mo": 10.0, "O": 15.9}}, "structure": {"cell": {"a": 5.073, "b": 18.434, "c": 7.953}, "sites": [["K", "4c", 0, 0.2267, 0.25], ["Y", "4c", 0, 0.9953, 0.25], ["Mo", "8d", 0.0209, 0.3989, 0.5118], ["O", "8d", 0.1066, 0.3124, 0.9816], ["O", "8d", 0.2311, 0.4017, 0.3348], ["O", "8d", 0.2408, 0.4069, 0.6865], ["O", "8d", 0.2502, 0.0349, 0.5033]], "relaxed_in": "r²SCAN", "starting_structure": "a calculated one from the Materials Project"}, "ground_state": {"method": "r²SCAN", "program": "our DFT code", "energy_above_hull_meV_per_atom": 0, "magnetic_order": "none"}, "notes_on_the_results": {"notes": ["The basins leave out 3% of the cell, where the density is under 0.001 electrons per bohr³."]}, "run_times": {"this_property": ["Our DFT code, r²SCAN single point with Bader charges (48 atoms, 48 k-points): 33 s on 16 vCPUs (AMD EPYC)."]}}